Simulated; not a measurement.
{"formula": "Ga2Se3", "space_group": "Imm2", "property": "effective masses", "method": {"name": "r²SCAN+rVV10 without spin–orbit coupling or phonons, as the bare bands' conductivity masses, averaged over each edge's carriers at 300 K", "program": "The DFT code and BoltzTraP2 26.3.1", "known_error": "In our tests against HSE06 with spin–orbit coupling, r²SCAN's mean masses were 8% off for the electrons of 12 semiconductors and 13% off for the holes of nine, which were mostly too light."}, "notes": ["A carrier's mass is the harmonic mean over directions.", "The distance to the next band is the least at one k-point, among the states within 0.1 eV of the edge.", "Coordinates of k are in the reciprocal axes of the conventional cell."], "caution": "The crystal's structure or ground state is in some doubt; see the notes after the results.", "structure": {"cell": {"a": 3.834, "b": 11.57, "c": 5.556}, "sites": [["Ga", "4d", 0, 0.1599, 0], ["Se", "2a", 0, 0, 0.2563], ["Se", "4d", 0, 0.3412, 0.2237]], "relaxed_in": "r²SCAN+rVV10", "starting_structure": "a calculated one from the Materials Project"}, "values": {"electron_mass_mₑ": 0.17, "electron_masses_by_direction_mₑ": {"along a": 0.14, "along c": 0.17, "along b": 0.22}, "electron_density_of_states_mass_mₑ": 0.17, "effective_density_of_conduction_states_at_300_K_per_cm3": 1.7e+18, "conduction_bottom_at": "Γ", "distance_to_the_next_conduction_band_eV": 1.3, "hole_mass_mₑ": 0.82, "hole_masses_by_direction_mₑ": {"along a": 0.34, "along c": 2.0, "along b": 4.0}, "hole_density_of_states_mass_mₑ": 1.4, "effective_density_of_valence_states_at_300_K_per_cm3": 4.1e+19, "valence_top_at": "zone-boundary point k = (0, 1, 0)", "distance_to_the_next_valence_band_eV": 1.05}, "ground_state": {"method": "r²SCAN+rVV10", "program": "dft", "energy_above_hull_meV_per_atom": 7, "magnetic_order": "none"}, "notes_on_the_results": {"notes": ["The remaining notes are on the crystal's structure and ground state.", "The crystal lies 7 meV per atom above another structure of this formula, a measured one (COD 2020137) in space group Cc.", "At its size, the gap in r²SCAN+rVV10 is typically 20 to 40% too narrow, by our tests, and can be under half the real one."]}, "run_times": {"this_property": ["r²SCAN+rVV10 single point with band energies, 3 runs (5 atoms, 64 k-points): from 9 s (bands at 77 k-points) to 14 s (bands at 88 k-points) on 4 vCPUs (AMD EPYC), summing to 36 s.", "r²SCAN+rVV10 single point with band energies, 3 runs (5 atoms, 64 k-points): from 7 s to 10 s (both of those: bands at 320 k-points) on 16 vCPUs (AMD EPYC), summing to 25 s.", "BoltzTraP2, band interpolation and Boltzmann transport (5 atoms, 2 bands, 559 irreducible k-points): 23 s on 4 vCPUs (Intel Xeon).", "Together these used 11 vCPU-minutes."]}}